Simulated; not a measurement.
{"film": "amorphous In–Zn oxide (In:Zn = 1:3)", "defect": "two H in an oxygen vacancy", "method": "Plane-wave PAW DFT in VASP 6.6.1, with the potentials In_d, Ga_d_GW, Zn, O and H, at 450 eV, in a periodic amorphous cell of about 72 metal atoms, made self-consistent at the one k-point (¼, ¼, ¼). Each run begins with a rough one in PBEsol, which in a charged cell gives a BRMIX warning, as it starts from neutral atoms. Every run is a single point at a structure that r²SCAN relaxed in our DFT code, in a cell that a learned potential had quenched. A defect's structure is a minimum from a search about one site. It needn't be the lowest there, nor its charge the stable one. The cell has one defect for about 100 O, and a uniform background cancels any charge. Its O are matched to the perfect film's by the least movement, which also names any vacant site, and a distance from the defect is from the nearest of that site and its H. r²SCAN and LAK are meta-GGAs, and HSE06 is a screened hybrid. A hyperfine coupling, as ESR or ENDOR sees it, is between the cell's one unpaired electron and a nucleus, with the atoms at rest, scalar relativity and no spin–orbit coupling. It has an isotropic (Fermi contact) part and a dipolar one, and its principal values include both. The core's polarisation is included for O, and left out for the metals. The nuclear g-factors are 5.586 for ¹H, −0.758 for ¹⁷O, 1.231 for ¹¹⁵In, 1.344 for ⁶⁹Ga and 0.350 for ⁶⁷Zn, from PySCF's table. An atom's spin is that within its own sphere, so the atoms' spins add up to less than one, and H's small sphere holds only about 37% of a neutral H atom's. The spread is the share of the atoms over which the spin lies, by the participation ratio of their spins' sizes. The pattern's standard deviation is that in field of all the ESR lines together, resolved splittings included, from the couplings of all the cell's In, Ga and H, taken as those isotopes, over all directions, at a g of 2 and in a much greater field. It isn't one line's width, and where one nucleus gives most of it, ESR may see separate lines. In, Ga and Zn count as bonded to O within 2.65, 2.35 and 2.5 Å, and to H within 2.45, 2.2 and 2.25, and H to O within 1.3. Sites with no such form, which can be most of them, give no value. Two sites that lead to one form count once, and a quantity is over those that have it in all its methods.", "film's_making": "The film is modelled by 7 cubic, periodic and stoichiometric cells of 153 atoms, with no surface and no hydrogen of their own. A learned potential cooled each from a melt, at 30 K/ps from 1,900 to 700 K, at no pressure. Most compositions were cooled more slowly, but those like this one then tend to crystallise. 3 more of this film's cells were dropped for beginning to crystallise. r²SCAN relaxed the cells to zero pressure, though a cube keeps a shear stress of about 1 GPa, and aged them: it put a vacancy (neutral, and +2) or a proton at each O, or a hydride beside each metal atom, relaxed, undid that and relaxed again, and kept any form that was over 0.04 eV lower with no O–O or metal–metal bond. A wider search can still find lower ones. A sputtered or ALD film isn't made so, and its structure may differ.", "known_errors": "Such a form is almost never the stable one, and many sites have none. Of about 2,100, 99% lay over the mean of the two neighbouring charges in HSE06, and a neutral H atom by 1.7 to 3.2 eV. In eight small radicals in r²SCAN, each element's largest principal values were on average within 3% of those of PySCF with all electrons. In another, whose spin lies in a p orbital of O, r²SCAN's isotropic part there was 50% too large, and HSE06's 4%. At a Zn with spin in its d shell, the core's term that is left out can exceed the isotropic coupling. In six defects' cells in r²SCAN, four k-points moved the largest isotropic coupling by at most 3%, though in three the gap closed, so a larger cell, which wasn't tried, might not hold the electron so. LAK's and HSE06's values are at r²SCAN's structure, and would differ at their own. No second code has repeated a film.", "lab_check": "Against the largest principal values at ten nuclei, of interstitial Zn in ZnSe, H in CaF₂, muonium in MgO and the radicals ZnH, GaO and InO, HSE06's median miss was 5%, with eight within 30%, which passes our bars of 15% and three quarters. r²SCAN's was 5%, and LAK's 6%. But the only Ga and In among them, in GaO and InO, were 46 and 68% too small in HSE06, 30 and 44% in r²SCAN, and 10 and 12% in LAK. We found no measured coupling of a vacancy, or in a film.", "summary_of": "Hyperfine couplings", "density_g/cm³": 6.03, "cells": 4, "the standard deviation of the whole ESR pattern at charge +1 (with a neutral H atom or a hole on O), in mT": {"values": 4, "how_many_of_those_are_of_a_form_that": {"relaxes to another structure in HSE06": 2, "relaxes to another structure in HSE06, and ionises": 2}, "mean": {"r²SCAN": 11.0, "LAK": 10.5, "HSE06": 14.2}, "standard_deviation": {"r²SCAN": 2.8, "LAK": 2.4, "HSE06": 4.1}, "least": {"r²SCAN": 7.9, "LAK": 7.7, "HSE06": 9.9}, "most": {"r²SCAN": 14.2, "LAK": 12.9, "HSE06": 19.7}}, "¹H's isotropic coupling at an H that isn't a hydroxyl's at charge +1 (with a neutral H atom or a hole on O), in MHz": {"values": 8, "how_many_of_those_are_of_a_form_that": {"relaxes to another structure in HSE06": 4, "relaxes to another structure in HSE06, and ionises": 4}, "mean": {"r²SCAN": 303, "LAK": 292, "HSE06": 383}, "standard_deviation": {"r²SCAN": 239, "LAK": 232, "HSE06": 301}, "least": {"r²SCAN": 9, "LAK": 7, "HSE06": 12}, "most": {"r²SCAN": 664, "LAK": 649, "HSE06": 777}}, "⁶⁷Zn's isotropic coupling at the metal with the most spin at charge +1 (with a neutral H atom or a hole on O), in MHz": {"values": 4, "how_many_of_those_are_of_a_form_that": {"relaxes to another structure in HSE06": 2, "relaxes to another structure in HSE06, and ionises": 2}, "mean": {"r²SCAN": -30, "LAK": -30, "HSE06": -37}, "standard_deviation": {"r²SCAN": 30, "LAK": 29, "HSE06": 35}, "least": {"r²SCAN": -58, "LAK": -58, "HSE06": -74}, "most": {"r²SCAN": -4, "LAK": -5, "HSE06": -7}}}